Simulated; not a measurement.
{"formula": "LaPdAg2", "space_group": "Cmcm", "property": "electric field gradients and quadrupole couplings", "method": {"name": "r²SCAN", "program": "our DFT code", "known_error": "In our tests on 74 crystals, 83 quadrupole couplings of various elements lay typically 10% from the measured ones, and within 25% four times in five, though small ones can be far off."}, "notes": ["The gradients are for atoms at rest. Vzz is the tensor's principal value of largest size. A coupling is the size of eQVzz/h, for the isotope's tabulated quadrupole moment Q (Stone, IAEA, INDC(NDS)-0833, 2021).", "The gradient at Pd is what is left of large parts that cancel. In our repeats of gradients over 0.3 × 10²¹ V/m² that passed our other checks, our DFT code's and VASP's sizes differed by over a quarter at 3 of 36 sites of Pd and 12 of 55 of Pt."], "caution": "Some of these results are doubtful; see the notes after them.", "structure": {"cell": {"a": 4.466, "b": 10.046, "c": 7.696}, "sites": [["La", "4c", 0, 0.0753, 0.25], ["Pd", "4c", 0, 0.7877, 0.25], ["Ag", "8f", 0, 0.3646, 0.0557]], "relaxed_in": "r²SCAN", "starting_structure": "a calculated one from the Open Quantum Materials Database"}, "values": {"sites": {"La": {"Vzz_1e21_V_per_m2": 5.92, "asymmetry": 0.08, "Vzz_axis": "along c", "isotope": "139La", "quadrupole_coupling_size_MHz": 29.5, "highest_NQR_line_MHz": 6.32}, "Pd": {"Vzz_1e21_V_per_m2": 13.6, "asymmetry": 0.37, "isotope": "105Pd", "quadrupole_coupling_size_MHz": 216, "highest_NQR_line_MHz": 63.3}, "Ag": {"Vzz_1e21_V_per_m2": -1.35, "asymmetry": 0.03}}}, "ground_state": {"method": "r²SCAN", "program": "our DFT code", "energy_above_hull_meV_per_atom": 8, "magnetic_order": "none"}, "notes_on_the_results": {"notes": ["At Pd and Ag, a coarser mesh of k-points may change the gradient by up to a quarter, or by 0.04 × 10²¹ V/m² where it is small."]}, "run_times": {"this_property": ["Our DFT code, r²SCAN single point with electric field gradients, 2 runs (8 atoms): 15 s (1,344 k-points) and 26 s (2,240 k-points) on 16 vCPUs (AMD EPYC)."]}}